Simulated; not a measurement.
{"formula": "LaOsSi3", "space_group": "I4mm", "property": "electron–phonon coupling and superconductivity", "method": {"name": "Harmonic phonons and their coupling to the electrons by linear response in PBEsol, with spin–orbit coupling, and then the isotropic Eliashberg equations, with an assumed μ* of 0.13, the conventional value (arXiv:cond-mat/9604124), which we take at the phonons' root mean square energy", "program": "dft", "known_error": "In our tests on 11 heavy superconductors it gave 0.4 to 3.4 times the measured transition temperatures, and typically 0.8 times."}, "notes": ["The mesh of phonons stands for a supercell 12 Å wide. The electrons' smearing of 0.4 eV, with which the phonons were calculated, can hide a weak charge-density wave. For the sums over the Fermi surface, the phonons and their coupling were interpolated onto a much denser mesh.", "Our own script gets the gap at 0 K, which is Δ and not 2Δ, from the isotropic transition by Mitrović's fit, the coherence length from that gap, and the penetration depth from λ and the plasma energy, as means over directions for a crystal without defects.", "It's in PBEsol since we don't run r²SCAN's linear response with spin–orbit coupling."], "caution": "Some of these results are doubtful; see the notes after them.", "structure": {"cell": {"a": 4.284, "c": 9.995}, "sites": [["La", "2a", 0, 0, 0], ["Os", "2a", 0, 0, 0.3427], ["Si", "2a", 0, 0, 0.5785], ["Si", "4b", 0, 0.5, 0.2379]], "relaxed_in": "r²SCAN", "starting_structure": "a calculated one from the Materials Project"}, "values": {"electron_phonon_coupling_lambda": 0.45, "lambda_by_the_element_that_moves": {"La": 0.1, "Os": 0.1, "Si": 0.26}, "three_lowest_branches_share_of_lambda_percent": 22, "most_strongly_coupled_share_of_the_zone_that_gives_half_of_lambda_percent": 45, "superconducting_temperature_K": 0.89, "superconducting_temperature_at_other_mu_star_K": {"0.10": 1.7, "0.16": 0.39}, "superconducting_temperature_anisotropic_K": 1.1, "superconducting_temperature_by_mcmillans_formula_K": 1.0, "superconducting_temperature_by_allen_and_dynes_formula_K": 1.1, "superconducting_gap_meV": 0.14, "gap_spread_percent": 46, "london_penetration_depth_nm": 61, "coherence_length_nm": 530, "sommerfeld_coefficient_with_phonon_enhancement_mJ_per_K2_per_mol_of_formula_units": 7.2, "states_of_both_spins_at_fermi_level_per_eV_per_atom": 0.42, "plasma_energy_eV": 3.9, "root_mean_square_fermi_speed_1e6_m_per_s": 0.5, "coupling_weighted_logarithmic_mean_phonon_energy_meV": 21, "coupling_weighted_root_mean_square_phonon_energy_meV": 26, "lambda_times_mean_square_phonon_energy_meV2": 310, "phonon_energy_below_which_half_of_lambda_lies_meV": 21, "highest_phonon_energy_meV": 54}, "ground_state": {"method": "r²SCAN", "program": "dft", "energy_above_hull_meV_per_atom": 3, "magnetic_order": "none"}, "notes_on_the_results": {"notes": ["The values aren't for the structure given, but for the one to which it relaxes again in PBEsol without spin–orbit coupling, where its volume is 2.2% smaller.", "The density of states is averaged over much less than 0.1 eV, and a mean over that range differs from it.", "The anisotropic transition temperature is from equations that let the gap vary over the Fermi surface, and follow the density of states away from the Fermi level. At a quarter of that temperature, the middle 90% of the states at the Fermi level have gaps of 0.13 to 0.21 meV, a spread of 46% of their mean.", "With an eighth of the points on the mesh for the Fermi surface, λ comes out within 1%, and the transition within 0.1 K. The density of states on the mesh for the Fermi surface is 4% above the converged one, so λ is probably about as much too high. The figure that is given for the states at the Fermi level is the converged one, and not the mesh's. The phonons' own mesh wasn't refined. At q = (0.5, 0, 0.5) in the reciprocal axes of the cell that is given, where a distortion would double the primitive cell, the phonons are merely interpolated, so an instability there could be missed."]}, "run_times": {"this_property": ["PBEsol single point, 2 runs (5 atoms): 3 s (128 k-points) and 5 s (972 k-points) on 4 vCPUs.", "PBEsol relaxation (5 atoms, 400 k-points, 6 steps): 6 s on 4 vCPUs (AMD EPYC 9R45).", "PBEsol+SOC DFPT electron–phonon coupling with its ground state, Boltzmann resistivity and Eliashberg equations (5 atoms, 432 k-points, 16-point q-mesh, 8,192-point fine k- and q-mesh): 92 min on 60 vCPUs (Intel Xeon).", "Together these used 92 vCPU-hours."]}}